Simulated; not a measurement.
{"material": "amorphous SiO₂/largely crystalline HfO₂ with an oxide layer of Ge, at 10.9×10¹⁴ cations/cm²", "family": "thinner and thicker dipole layers between amorphous silica and largely crystalline hafnia", "design": {"dopant": "Ge", "codopant": null, "share": 50, "cations": 12}, "added_cations_1e14_per_cm2": {"Ge": 10.88}, "method": "Learned potentials made this structure. NEP89 quenched the two films, and PET-MAD relaxed them, and then, with every mass set to 25 u, melted the middle of the stack at 5000 K, held it at 3200 K for 4.5 ps, cooled it to 1400 K in 9 ps and then to 100 K, and relaxed it. r²SCAN at 500 eV (PAW, Γ point, dipole correction) then relaxed it for up to 12 steps, towards 0.12 eV/Å. Atoms tagged 0 stayed where the potentials put them, and those tagged 2 moved as one body. The undoped stacks' and crystalline oxides' values were calculated beforehand in the DFT code, with the same PAW files. A threshold shift is the vacuum step of a blank, which is the same stack with a layer of HfO₂, less this stack's. The blank's layer has as many cations as this one. What HSE06 adds to the blank is taken from a blank with eight. No cell was tested for whether bonds still join the silica to the hafnia.", "check_against_measurements": "At this dose the method failed its check. With La, Al and Y, mean shifts from the blank were 0.37 V off, where predicting no shift gives 0.29, though the three came out in the measured order. From the stack with no layer, which wasn't the check's zero, they were 0.20 V off. The measured values were interpolated or scaled from other doses, and the other elements and quantities are unchecked at this one. No measured shift was compared for Ge.", "limits": "There is no silicon channel, gate metal or fixed charge, and the layer was put at the interface by hand. The potentials have no explicit long-range electrostatics. PET-MAD's energies favour large dipoles more than r²SCAN's do, so it probably exaggerates differences between layers. The slab's free faces can set its gap. The melt's height is fixed by an assumed volume for each oxide, which the added thickness mostly repeats.", "note": "This is one small glass. Its step scatters from glass to glass by 0.6 to 1.2 V, depending on the layer, so only the mean of many is a prediction. A state's shares are as the DFT code divides it among the atoms, and another division would give other shares.", "zero_of_the_shifts": "The blank only adds HfO₂ to HfO₂, which should shift nothing, yet its vacuum step lies 0.41 ± 0.05 V from that of the stack with no layer, for an unknown cause. So the zero of these shifts is unsure by about that much, and those from the blank were mostly more negative than the measured ones. This layer's mean shift is negative from the blank and positive from the stack with no layer, so the calculation doesn't show which way it moves a threshold.", "threshold_shift_of_all_cells_V": {"mean": -0.323, "standard_error": 0.074, "cells": 127, "mean_from_the_stack_with_no_layer": 0.088}, "left_out_of_the_mean_because": "the gap was under 0.2 eV", "r2SCAN": {"vacuum_step_hafnia_less_silica_eV": -1.623, "slab_gap_eV": 0.038, "highest_filled_state_shares": {"O": 0.53, "Si": 0.03, "Hf": 0.0, "Ge": 0.44}, "lowest_empty_state_shares": {"O": 0.96, "Si": 0.0, "Hf": 0.04, "Ge": 0.01}, "threshold_shift_V": -0.181, "largest_force_left_eV_per_angstrom": 0.071, "dopants": {"Ge": {"effective_coordination_number": 3.88, "oxygen_bond_angstrom": 1.76, "share_of_its_oxygens_on_Si": 0.35, "share_of_its_oxygens_on_Hf": 0.41}}, "Si_O_Si_bridges": 41, "oxygens_on_one_Si": 14, "O_O_bonds": 0}, "structure_from_the_learned_potentials": {"cell_angstrom": [10.5, 10.5, 30.0], "elements": "O O Si O O O O Si O O O Si O O O Si O Si Si O O O O O O O Si O Si Si O O O Si O O Si O Si O Si O O O O Si O O Si O Si O O O O Si O O Si O O Si Si O O Si Si O Si Si O O O O Hf O O O O O O O O O Hf Hf O Hf Hf O O Hf O Hf O O O Hf O Hf Hf O O O O O O Hf Hf O O O Hf Hf O O Hf O Hf O O Hf O O O Hf O O O O Hf Hf O Hf O O O Hf O O O O Hf Hf Ge Ge O Ge O O Ge Ge O Ge O Ge O Ge O O O O O Ge O O O O O O Ge O O O Ge O O O O Ge", "tags": "100010011000011001001011001001101010111110011001111100111000010011110011221211122212221211122112112121212221221112121211222212211112221121112121111111111111111111111111111111111111", "positions_angstrom": [[6.433, 9.023, 9.672], [10.329, 9.98, 5.232], [3.38, 1.358, 5.935], [6.757, 5.049, 8.129], [0.821, 9.52, 9.689], [6.169, 8.656, 5.432], [4.841, 9.188, 7.614], [3.51, 0.341, 11.012], [7.402, 3.87, 14.195], [3.032, 5.545, 5.007], [8.821, 7.913, 5.308], [7.364, 7.682, 5.975], [7.902, 3.769, 6.16], [10.314, 8.217, 15.946], [3.373, 1.744, 10.164], [0.332, 0.782, 6.05], [10.494, 8.426, 7.34], [4.324, 2.034, 8.879], [10.331, 9.633, 8.43], [9.469, 2.91, 8.156], [9.103, 4.691, 9.99], [4.723, 3.605, 8.756], [4.557, 6.06, 9.592], [5.577, 0.963, 8.944], [10.488, 4.592, 6.452], [1.016, 7.548, 5.041], [10.173, 3.67, 9.415], [3.54, 8.05, 5.669], [9.413, 3.357, 6.596], [3.902, 6.462, 11.05], [1.338, 2.169, 12.85], [0.295, 0.471, 7.654], [0.267, 2.664, 10.492], [10.304, 8.426, 5.71], [2.414, 7.063, 10.907], [1.853, 0.997, 5.615], [0.73, 9.76, 11.292], [4.859, 7.559, 11.783], [4.962, 1.388, 13.436], [9.978, 4.472, 14.493], [10.495, 2.015, 11.956], [9.912, 2.078, 5.728], [6.963, 6.157, 5.672], [8.492, 5.39, 12.365], [0.91, 4.605, 8.922], [3.625, 4.202, 5.773], [1.872, 6.428, 7.172], [2.191, 10.318, 11.748], [7.733, 8.264, 9.123], [3.934, 9.696, 9.956], [5.619, 4.861, 9.294], [10.185, 0.451, 11.655], [3.558, 1.579, 7.542], [3.666, 2.724, 5.084], [6.558, 4.81, 10.632], [5.231, 9.853, 9.024], [4.696, 0.549, 12.075], [4.324, 0.111, 5.468], [2.386, 6.914, 5.689], [5.187, 4.408, 6.14], [7.48, 7.823, 7.575], [8.025, 5.525, 10.815], [4.714, 9.126, 6.013], [2.556, 3.998, 6.996], [8.031, 7.031, 10.156], [1.004, 7.351, 16.661], [8.789, 4.146, 13.428], [5.15, 2.958, 13.049], [6.7, 4.818, 6.518], [1.29, 4.928, 7.408], [2.988, 1.302, 17.266], [8.855, 9.437, 9.059], [6.34, 5.839, 24.929], [1.09, 8.593, 23.168], [7.889, 0.602, 17.382], [1.082, 5.866, 22.977], [2.55, 7.278, 20.731], [1.413, 10.364, 19.047], [8.818, 1.685, 18.957], [4.594, 8.595, 23.156], [4.593, 0.62, 22.971], [6.34, 0.589, 24.924], [9.992, 0.288, 16.782], [2.838, 5.841, 24.923], [9.843, 9.713, 23.466], [8.088, 1.876, 24.561], [2.936, 4.775, 21.316], [8.089, 7.125, 24.558], [0.865, 6.154, 20.906], [6.325, 7.245, 21.333], [10.313, 3.318, 17.454], [4.59, 1.878, 24.555], [4.589, 3.344, 23.166], [4.694, 1.012, 20.891], [7.809, 4.243, 19.493], [9.84, 8.278, 24.993], [3.818, 9.16, 17.165], [8.3, 0.702, 20.746], [6.338, 8.28, 24.98], [4.502, 6.263, 20.88], [4.59, 7.13, 24.55], [4.759, 2.555, 19.455], [6.338, 3.03, 24.99], [6.33, 9.995, 21.33], [1.086, 3.341, 23.165], [9.837, 5.836, 24.929], [8.096, 8.59, 23.168], [9.823, 3.42, 19.614], [9.835, 4.46, 23.458], [9.837, 3.028, 24.986], [5.901, 0.934, 17.188], [1.189, 2.357, 19.299], [8.03, 6.073, 20.763], [2.836, 4.461, 23.458], [9.714, 4.686, 21.32], [2.843, 8.28, 24.98], [2.771, 8.823, 19.388], [9.843, 0.588, 24.937], [1.147, 0.817, 20.826], [0.488, 5.842, 16.749], [2.837, 3.029, 24.985], [2.843, 9.713, 23.454], [8.095, 0.614, 22.98], [4.591, 5.865, 22.973], [9.737, 7.168, 20.802], [1.088, 1.877, 24.557], [2.844, 0.589, 24.922], [4.457, 10.306, 19.271], [2.984, 4.176, 17.611], [6.252, 4.719, 21.414], [1.008, 1.53, 17.444], [6.34, 4.462, 23.46], [8.086, 3.337, 23.166], [1.087, 7.127, 24.557], [1.002, 4.794, 19.498], [7.503, 9.552, 16.099], [8.087, 5.864, 22.976], [2.901, 3.658, 19.583], [4.589, 7.758, 19.432], [2.802, 9.92, 21.283], [1.085, 0.618, 22.976], [7.64, 10.03, 19.13], [6.346, 9.713, 23.455], [6.4, 8.538, 19.76], [1.9, 1.397, 14.331], [10.234, 9.826, 15.301], [1.296, 10.247, 14.598], [7.237, 3.726, 15.948], [7.596, 7.14, 19.159], [5.765, 5.878, 13.795], [4.134, 4.74, 16.478], [5.582, 7.571, 13.369], [3.549, 4.527, 14.804], [7.362, 9.885, 14.414], [9.922, 2.062, 21.117], [3.85, 7.843, 15.996], [4.618, 6.436, 16.674], [1.092, 6.766, 12.136], [2.903, 2.004, 21.024], [9.237, 2.826, 12.576], [6.6, 2.044, 20.891], [9.062, 10.24, 14.07], [1.569, 7.776, 18.112], [6.159, 3.624, 19.983], [8.269, 4.988, 16.604], [3.798, 5.107, 11.967], [4.83, 4.934, 19.439], [5.621, 3.805, 16.55], [1.222, 2.314, 15.603], [7.032, 8.521, 13.335], [4.618, 4.575, 13.421], [8.014, 2.228, 16.257], [2.227, 7.425, 15.566], [9.893, 10.049, 21.327], [4.368, 0.349, 17.546], [6.304, 0.759, 14.081], [3.646, 1.235, 14.381], [0.34, 8.393, 12.047], [4.627, 8.444, 14.556], [9.95, 4.568, 16.271]]}, "structure_after_r2SCAN": {"cell_angstrom": [10.5, 10.5, 30.0], "elements": "O O Si O O O O Si O O O Si O O O Si O Si Si O O O O O O O Si O Si Si O O O Si O O Si O Si O Si O O O O Si O O Si O Si O O O O Si O O Si O O Si Si O O Si Si O Si Si O O O O Hf O O O O O O O O O Hf Hf O Hf Hf O O Hf O Hf O O O Hf O Hf Hf O O O O O O Hf Hf O O O Hf Hf O O Hf O Hf O O Hf O O O Hf O O O O Hf Hf O Hf O O O Hf O O O O Hf Hf Ge Ge O Ge O O Ge Ge O Ge O Ge O Ge O O O O O Ge O O O O O O Ge O O O Ge O O O O Ge", "tags": "100010011000011001001011001001101010111110011001111100111000010011110011221211122212221211122112112121212221221112121211222212211112221121112121111111111111111111111111111111111111", "positions_angstrom": [[6.417, 9.032, 9.674], [10.329, 9.98, 5.232], [3.38, 1.358, 5.935], [6.757, 5.049, 8.129], [0.794, 9.54, 9.711], [6.169, 8.656, 5.432], [4.841, 9.188, 7.614], [3.456, 0.377, 11.024], [7.265, 3.921, 14.158], [3.032, 5.545, 5.007], [8.821, 7.913, 5.308], [7.364, 7.682, 5.975], [7.902, 3.769, 6.16], [10.001, 8.429, 16.018], [3.342, 1.762, 10.155], [0.332, 0.782, 6.05], [10.494, 8.426, 7.34], [4.311, 2.039, 8.877], [10.331, 9.633, 8.43], [9.469, 2.91, 8.156], [9.07, 4.712, 9.987], [4.723, 3.605, 8.756], [4.526, 6.066, 9.582], [5.561, 0.969, 8.963], [10.488, 4.592, 6.452], [1.016, 7.548, 5.041], [10.144, 3.694, 9.41], [3.54, 8.05, 5.669], [9.413, 3.357, 6.596], [3.853, 6.482, 11.02], [1.244, 2.246, 12.874], [0.295, 0.471, 7.654], [0.209, 2.696, 10.513], [10.304, 8.426, 5.71], [2.374, 7.127, 10.859], [1.853, 0.997, 5.615], [0.671, 9.818, 11.303], [4.811, 7.55, 11.795], [4.759, 1.457, 13.528], [9.815, 4.62, 14.498], [10.406, 2.07, 11.97], [9.912, 2.078, 5.728], [6.963, 6.157, 5.672], [8.411, 5.453, 12.352], [0.891, 4.619, 8.925], [3.625, 4.202, 5.773], [1.872, 6.428, 7.172], [2.127, 10.364, 11.758], [7.72, 8.291, 9.108], [3.932, 9.72, 10.001], [5.602, 4.872, 9.278], [10.118, 0.493, 11.694], [3.558, 1.579, 7.542], [3.666, 2.724, 5.084], [6.521, 4.84, 10.629], [5.211, 9.861, 9.03], [4.563, 0.622, 12.162], [4.324, 0.111, 5.468], [2.386, 6.914, 5.689], [5.187, 4.408, 6.14], [7.48, 7.823, 7.575], [7.985, 5.559, 10.787], [4.714, 9.126, 6.013], [2.556, 3.998, 6.996], [8.028, 7.062, 10.143], [0.713, 7.574, 16.68], [8.664, 4.214, 13.412], [4.936, 3.034, 13.182], [6.7, 4.818, 6.518], [1.29, 4.928, 7.408], [2.671, 1.478, 17.368], [8.846, 9.459, 9.046], [5.965, 6.199, 24.979], [0.715, 8.953, 23.218], [7.595, 0.811, 17.404], [0.707, 6.225, 23.027], [2.178, 7.657, 20.791], [1.06, 10.637, 19.11], [8.515, 1.96, 19.033], [4.219, 8.955, 23.206], [4.217, 0.98, 23.021], [5.965, 0.949, 24.974], [9.712, 0.524, 16.81], [2.462, 6.2, 24.972], [9.468, 10.073, 23.516], [7.713, 2.236, 24.611], [2.506, 5.146, 21.336], [7.714, 7.484, 24.608], [0.625, 6.405, 20.947], [5.946, 7.578, 21.375], [10.002, 3.57, 17.453], [4.215, 2.237, 24.605], [4.214, 3.703, 23.216], [4.295, 1.307, 20.924], [7.432, 4.549, 19.52], [9.465, 8.637, 25.043], [3.563, 9.362, 17.157], [7.831, 1.054, 20.794], [5.963, 8.64, 25.03], [4.128, 6.579, 20.935], [4.215, 7.49, 24.6], [4.412, 2.827, 19.474], [5.963, 3.39, 25.04], [5.959, 10.338, 21.37], [0.711, 3.7, 23.215], [9.462, 6.196, 24.979], [7.721, 8.95, 23.218], [9.468, 3.743, 19.548], [9.46, 4.819, 23.508], [9.461, 3.388, 25.036], [5.61, 1.145, 17.198], [0.819, 2.637, 19.337], [7.605, 6.373, 20.808], [2.461, 4.821, 23.508], [9.37, 5.006, 21.327], [2.468, 8.639, 25.029], [2.428, 9.111, 19.376], [9.468, 0.947, 24.987], [0.833, 1.14, 20.853], [0.223, 6.059, 16.78], [2.462, 3.389, 25.035], [2.468, 10.072, 23.504], [7.72, 0.974, 23.03], [4.216, 6.224, 23.023], [9.387, 7.38, 20.959], [0.713, 2.236, 24.607], [2.469, 0.948, 24.972], [4.154, 10.555, 19.293], [2.698, 4.322, 17.603], [5.882, 5.056, 21.439], [0.699, 1.784, 17.459], [5.965, 4.821, 23.51], [7.711, 3.696, 23.216], [0.712, 7.486, 24.607], [0.666, 5.097, 19.49], [7.268, 9.727, 16.192], [7.712, 6.224, 23.026], [2.543, 3.955, 19.585], [4.23, 8.016, 19.467], [2.484, 10.309, 21.305], [0.71, 0.978, 23.026], [7.262, 10.357, 19.199], [5.971, 10.072, 23.505], [5.997, 8.876, 19.817], [1.718, 1.529, 14.397], [9.987, 10.027, 15.347], [1.065, 10.404, 14.687], [6.975, 3.955, 15.895], [7.28, 7.507, 19.247], [5.534, 5.92, 13.917], [3.826, 4.918, 16.447], [5.395, 7.603, 13.433], [3.222, 4.688, 14.789], [7.139, 9.964, 14.48], [9.522, 2.484, 21.18], [3.563, 8.027, 15.988], [4.27, 6.613, 16.715], [0.952, 6.793, 11.919], [2.548, 2.37, 21.051], [9.155, 2.883, 12.608], [6.223, 2.39, 20.954], [8.816, 10.375, 14.108], [1.269, 8.031, 18.134], [5.774, 3.936, 20.007], [7.996, 5.247, 16.52], [3.662, 5.145, 11.949], [4.427, 5.22, 19.507], [5.349, 4.035, 16.477], [0.992, 2.488, 15.62], [6.86, 8.531, 13.495], [4.373, 4.648, 13.462], [7.716, 2.48, 16.376], [1.925, 7.658, 15.585], [9.532, 10.462, 21.32], [4.083, 0.552, 17.537], [6.092, 0.836, 14.194], [3.452, 1.297, 14.493], [0.274, 8.433, 12.045], [4.356, 8.522, 14.521], [9.685, 4.812, 16.24]]}, "run_times": ["melt and quench of 2 cells with the learned potential PET-MAD, 64 runs (180 atoms): 3,212 to 9,440 s each on 4 vCPUs (AMD EPYC, Intel Xeon).", "r²SCAN relaxation, 128 runs (180 atoms): 86 to 940 s each on 16 vCPUs (AMD EPYC, Intel Xeon).", "HSE06 single point, 4 runs (180 atoms): 495 to 1,134 s each on 16 vCPUs (AMD EPYC)."]}